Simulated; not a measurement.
{"formula": "MgInSn", "space_group": "P2/m", "property": "Mössbauer parameters", "of": {"nucleus": "119Sn"}, "method": {"name": "r²SCAN", "program": "dft", "known_error": "In our tests its isomer shifts missed 27 measured ones by 0.12 mm/s on average, and its splittings were typically a quarter off, and too large for tin(II)."}, "notes": ["The parameters are for atoms at rest. Velocities are for the γ ray of 23.87 keV. The splitting has the sign of eQVzz, for the excited level's tabulated quadrupole moment Q of −132 mb (Stone, IAEA, INDC(NDS)-0833, 2021).", "The isomer shift is against CaSnO₃ or SnO₂, from the density at the nucleus by a straight line that is fitted to the measured shifts of 27 sites. How well it ranks similar crystals hasn't been tested.", "Spin–orbit coupling is left out, which can move the gradients at and beside In and Sn. In our tests it moved some heavy elements' by next to nothing, and Bi's in Bi₂Se₃ by over half.", "The remaining notes are on the crystal's structure and ground state.", "r²SCAN puts grey tin, the reference for Sn, about 0.1 eV per atom too far below white tin, the metal (against the real difference in Mehl et al., arXiv:2010.07168). So a metal's formation energy can be about 0.1 eV too high for each Sn atom, as our fit to measured intermetallics also finds, with a wide scatter. That changes its energy above the hull only where elemental Sn is a competing phase."], "caution": "The crystal's structure or ground state is in some doubt; see the notes after the results.", "structure": {"cell": {"a": 5.861, "b": 3.133, "c": 8.524, "beta": 109.95}, "sites": [["Mg", "2m", 0.1632, 0, 0.2954], ["In", "2n", 0.2512, 0.5, 0.9953], ["Sn", "2n", 0.3025, 0.5, 0.6281]], "relaxed_in": "r²SCAN", "starting_structure": "a calculated one from the Alexandria database"}, "values": {"sites": {"Sn": {"isomer_shift_mm_per_s": 2.56, "quadrupole_splitting_mm_per_s": -0.34, "Vzz_1e21_V_per_m2": 3.78, "asymmetry": 0.67, "Vzz_axis": "at 86° to its shortest bond (to Mg)"}}}, "ground_state": {"method": "r²SCAN", "program": "dft", "energy_above_hull_meV_per_atom": 99, "magnetic_order": "none"}, "notes_on_the_results": {"notes": ["At Sn, a coarser mesh of k-points changes the quadrupole splitting by 0.04 mm/s.", "By Löwdin's projections, Sn's valence shell holds 1.68 s and 2.92 p electrons, of which the p orbital along the axis of Vzz holds 1.01 electrons, and the two across it 0.96 each on average. These counts move charge from anions to cations, so they compare only between sites with like neighbours, and to about 0.03 electron. In our tests an imbalance of under 0.2 electron followed the gradient poorly. In a few test crystals an s electron was worth about +3.6 mm/s of shift, and a p electron −0.4.", "The remaining notes are on the crystal's structure and ground state.", "The crystal's relaxation began in space group P-1 with 6 atoms in the primitive cell, and ended within 0.03 Å of the higher symmetry of space group P2/m.", "Another structure of this formula, one from Alexandria in space group P-62m, lies 33 meV per atom below the crystal."]}, "run_times": {"this_property": ["r²SCAN single point with electric field gradients, 2 runs (6 atoms): 27 s (1,386 k-points) and 39 s (2,808 k-points) on 16 vCPUs (Intel Xeon).", "r²SCAN single point (6 atoms, 640 k-points): 14 s on 16 vCPUs (AMD EPYC).", "Together these used 21 vCPU-minutes."]}}